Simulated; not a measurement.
{"formula": "Li2PdP2O7", "space_group": "Imma", "property": "phonon spectrum", "method": {"name": "harmonic phonons by finite displacements in r²SCAN", "program": "The DFT code for the forces and phonopy 4.13 for the interpolation, with our own scripts for the force constants and sums", "known_error": "In our tests of r²SCAN on insulators without moments, the highest optical frequency at Γ, without any longitudinal shift, was typically 1.3% from the measured one (91 crystals) and the entropy at 298 K 1.2% (62), with nine in ten within about 6 and 4%, but one soft polar mode was 30% too low."}, "notes": ["The force constants are from frozen waves at 5 distinct wavevectors, on a superlattice that is at least 12 Å across.", "The LO–TO splitting is from Born charges and ε∞ found by perturbation theory with r²SCAN.", "The optical frequencies at Γ are without the shift of the longitudinal modes.", "The sums over the modes are given whether or not the crystal survives to each temperature, and leave out anharmonicity and thermal expansion.", "An instability between the calculated wavevectors could be missed, as could a weak one to a uniform strain.", "The Debye temperature is that of a Debye spectrum with the same mean frequency, and can lie far from the usual one, which rests on the sound waves.", "The dispersion's lines are in the reciprocal axes of the conventional cell, and run from Γ up to the wave that doubles the primitive cell. A point with * is interpolated, which is least sure for the lowest branches, and can make a real mode imaginary. At ζ = 0 the longitudinal modes have their shift for that direction.", "Wavevectors q are in the reciprocal axes of the conventional cell. After ≡ comes the shortest equivalent one.", "The remaining notes are on the crystal's structure and ground state.", "A real form can lie above another if it is made at high pressure or temperature. DFT can also misrank two forms, as r²SCAN puts rutile above anatase, and hcp Co above bcc.", "In our tests on compounds of Rh, Ir, Pd, Pt or Au with oxygen or a halogen, the gap in r²SCAN was typically 30 to 50% narrower than HSE06's, which may itself be too wide."], "caution": "The crystal's structure or ground state is in some doubt; see the notes after the results.", "structure": {"cell": {"a": 6.39, "b": 13.036, "c": 7.176}, "sites": [["Li", "8g", 0.25, 0.0212, 0.25], ["Pd", "4c", 0.25, 0.25, 0.25], ["P", "8h", 0, 0.1399, 0.5549], ["O", "4e", 0, 0.25, 0.6555], ["O", "8h", 0, 0.0585, 0.7019], ["O", "16j", 0.2003, 0.1352, 0.4352]], "relaxed_in": "r²SCAN", "starting_structure": "a measured one from the Crystallography Open Database"}, "values": {"has_imaginary_modes": false, "highest_frequency_cm-1": 1237, "optical_frequencies_at_gamma_cm-1": [78, 108, 111, 130, 136, 139, 146, 168, 175, 184, 184, 185, 209, 215, 262, 263, 268, 281, 284, 284, 310, 310, 326, 332, 332, 375, 377, 377, 377, 384, 388, 425, 439, 440, 457, 467, 468, 468, 471, 484, 488, 489, 503, 516, 530, 581, 600, 604, 607, 621, 628, 634, 641, 736, 757, 902, 907, 977, 981, 992, 993, 1002, 1003, 1026, 1083, 1169, 1180, 1191, 1197], "highest_longitudinal_frequency_at_gamma_cm-1": 1236, "frequencies_at_zone_boundary_cm-1": {"q = (0, 0, 1) ≡ (0, 1, 0)": [46, 58, 62, 80, 85, 108, 108, 140, 147, 183, 188, 194, 195, 206, 210, 223, 224, 225, 249, 254, 272, 281, 282, 297, 300, 311, 312, 338, 349, 350, 360, 397, 419, 420, 429, 434, 437, 446, 459, 467, 469, 472, 502, 509, 521, 522, 530, 555, 561, 590, 610, 617, 619, 631, 633, 650, 755, 756, 903, 913, 967, 991, 992, 993, 1000, 1004, 1032, 1088, 1168, 1181, 1197, 1237], "q = (0, 1/2, 1/2)": [48, 54, 78, 81, 90, 112, 112, 127, 138, 161, 170, 183, 195, 200, 209, 211, 227, 240, 252, 268, 278, 286, 290, 302, 308, 314, 322, 333, 349, 374, 379, 392, 396, 411, 418, 432, 447, 454, 455, 468, 474, 478, 482, 490, 514, 515, 528, 540, 579, 590, 604, 614, 616, 630, 638, 642, 744, 758, 905, 908, 976, 980, 995, 1000, 1005, 1022, 1025, 1082, 1169, 1184, 1199, 1234], "q = (1/2, 0, 1/2)": [51, 57, 71, 75, 89, 123, 127, 156, 157, 164, 167, 169, 200, 200, 211, 217, 218, 257, 260, 275, 275, 280, 289, 289, 305, 312, 313, 339, 350, 360, 369, 383, 404, 410, 440, 442, 444, 446, 453, 461, 466, 473, 485, 488, 507, 508, 522, 532, 579, 603, 606, 617, 622, 625, 634, 646, 744, 756, 901, 907, 973, 982, 997, 999, 1005, 1010, 1067, 1068, 1174, 1184, 1188, 1213], "q = (1/2, 1/2, 0)": [67, 67, 72, 72, 99, 99, 131, 131, 161, 161, 175, 175, 194, 194, 220, 220, 232, 232, 269, 269, 282, 282, 296, 296, 306, 306, 321, 321, 357, 357, 369, 369, 418, 418, 423, 423, 451, 451, 455, 455, 477, 477, 494, 494, 509, 509, 529, 529, 579, 579, 616, 616, 627, 627, 642, 642, 750, 750, 904, 904, 978, 978, 1006, 1006, 1010, 1010, 1073, 1073, 1181, 1181, 1194, 1194]}, "dispersion_cm-1": {"(ζ, 0, 0)": {"ζ = 0": [0, 0, 0, 78, 108, 111, 130, 136, 139, 146, 168, 176, 184, 184, 185, 211, 215, 263, 263, 268, 281, 284, 285, 310, 311, 326, 332, 332, 375, 377, 377, 377, 384, 388, 425, 439, 440, 457, 467, 468, 468, 484, 488, 489, 503, 516, 516, 530, 581, 600, 604, 607, 628, 634, 635, 641, 736, 757, 902, 907, 977, 981, 992, 1002, 1003, 1026, 1083, 1089, 1169, 1180, 1191, 1197], "ζ = 1/2*": [64, 70, 71, 86, 91, 92, 135, 141, 162, 164, 169, 178, 198, 200, 209, 211, 219, 248, 268, 273, 273, 292, 293, 297, 298, 300, 324, 332, 348, 353, 366, 381, 403, 405, 440, 446, 448, 448, 453, 455, 460, 483, 487, 506, 506, 511, 524, 533, 567, 593, 609, 619, 624, 629, 636, 647, 743, 756, 903, 906, 975, 981, 1004, 1008, 1008, 1012, 1064, 1085, 1179, 1181, 1187, 1200], "ζ = 1": [46, 58, 62, 80, 85, 108, 108, 140, 147, 183, 188, 194, 195, 206, 210, 223, 224, 225, 249, 254, 272, 281, 282, 297, 300, 311, 312, 338, 349, 350, 360, 397, 419, 420, 429, 434, 437, 446, 459, 467, 469, 472, 502, 509, 521, 522, 530, 555, 561, 590, 610, 617, 619, 631, 633, 650, 755, 756, 903, 913, 967, 991, 992, 993, 1000, 1004, 1032, 1088, 1168, 1181, 1197, 1237]}, "(0, ζ, 0)": {"ζ = 0": [0, 0, 0, 78, 108, 111, 130, 136, 139, 146, 168, 175, 184, 184, 185, 209, 215, 262, 263, 268, 281, 284, 285, 310, 310, 326, 332, 332, 375, 377, 377, 377, 384, 388, 425, 439, 457, 466, 467, 468, 468, 471, 484, 489, 503, 516, 530, 549, 581, 600, 604, 621, 628, 634, 641, 652, 736, 757, 907, 916, 977, 991, 992, 993, 1002, 1003, 1026, 1083, 1169, 1180, 1197, 1236], "ζ = 1/2*": [38, 39, 64, 81, 101, 108, 115, 136, 139, 161, 163, 182, 196, 197, 201, 210, 221, 246, 254, 267, 274, 281, 295, 301, 310, 315, 323, 323, 354, 366, 383, 390, 391, 405, 430, 435, 447, 456, 458, 467, 470, 474, 496, 504, 512, 520, 530, 551, 574, 582, 608, 619, 629, 634, 635, 652, 747, 756, 905, 915, 971, 991, 992, 993, 1001, 1003, 1029, 1086, 1166, 1183, 1197, 1237], "ζ = 1": [46, 58, 62, 80, 85, 108, 108, 140, 147, 183, 188, 194, 195, 206, 210, 223, 224, 225, 249, 254, 272, 281, 282, 297, 300, 311, 312, 338, 349, 350, 360, 397, 419, 420, 429, 434, 437, 446, 459, 467, 469, 472, 502, 509, 521, 522, 530, 555, 561, 590, 610, 617, 619, 631, 633, 650, 755, 756, 903, 913, 967, 991, 992, 993, 1000, 1004, 1032, 1088, 1168, 1181, 1197, 1237]}, "(0, 0, ζ)": {"ζ = 0": [0, 0, 0, 78, 108, 111, 130, 136, 139, 146, 168, 175, 184, 184, 185, 209, 220, 262, 263, 270, 281, 284, 285, 310, 326, 329, 332, 332, 375, 377, 377, 378, 384, 388, 425, 439, 440, 457, 467, 468, 471, 482, 484, 488, 489, 516, 530, 530, 581, 600, 604, 607, 621, 633, 634, 641, 739, 757, 902, 907, 977, 981, 993, 1002, 1003, 1026, 1028, 1083, 1169, 1191, 1197, 1232], "ζ = 1/2*": [42, 59, 63, 81, 93, 103, 125, 139, 139, 170, 173, 184, 186, 192, 204, 211, 224, 244, 261, 277, 278, 284, 288, 293, 294, 317, 325, 339, 352, 370, 374, 397, 403, 405, 422, 423, 447, 452, 456, 464, 470, 480, 486, 507, 515, 520, 522, 528, 573, 593, 595, 622, 627, 627, 629, 644, 741, 760, 903, 910, 973, 984, 995, 999, 1006, 1016, 1030, 1082, 1169, 1190, 1195, 1232], "ζ = 1": [46, 58, 62, 80, 85, 108, 108, 140, 147, 183, 188, 194, 195, 206, 210, 223, 224, 225, 249, 254, 272, 281, 282, 297, 300, 311, 312, 338, 349, 350, 360, 397, 419, 420, 429, 434, 437, 446, 459, 467, 469, 472, 502, 509, 521, 522, 530, 555, 561, 590, 610, 617, 619, 631, 633, 650, 755, 756, 903, 913, 967, 991, 992, 993, 1000, 1004, 1032, 1088, 1168, 1181, 1197, 1237]}}, "density_of_states": {"bin_width_cm-1": 100, "percent_of_modes": [7, 12, 14, 12, 16, 9, 8, 3, 0, 7, 7, 4, 1]}, "mean_frequency_cm-1": 496, "mean_frequency_by_element_cm-1": {"Li": 379, "Pd": 190, "P": 629, "O": 535}, "debye_temperature_of_the_mean_frequency_K": 951, "widest_gap_cm-1": 140, "branch_groups": [{"branches": 56, "range_cm-1": [0, 652], "kinetic_energy_percent": {"O": 56, "Li": 21, "P": 12, "Pd": 11}}, {"branches": 2, "range_cm-1": [736, 761], "kinetic_energy_percent": {"O": 56, "P": 43}}, {"branches": 2, "range_cm-1": [901, 916], "kinetic_energy_percent": {"O": 78, "P": 22}}, {"branches": 8, "range_cm-1": [967, 1089], "kinetic_energy_percent": {"O": 72, "P": 28}}, {"branches": 4, "range_cm-1": [1166, 1237], "kinetic_energy_percent": {"O": 58, "P": 42}}], "zero_point_energy_meV_per_atom": 92.2, "vibrational_free_energy_meV_per_atom": {"50 K": 92, "100 K": 91, "200 K": 84, "298 K": 71, "600 K": 0, "1000 K": -145}, "vibrational_entropy_J_per_K_mol_atoms": {"50 K": 1.2, "100 K": 3.7, "200 K": 9.8, "298 K": 15.4, "600 K": 28.8, "1000 K": 40.4}, "isochoric_heat_capacity_J_per_K_mol_atoms": {"50 K": 2.2, "100 K": 5.8, "200 K": 12.1, "298 K": 16.1, "600 K": 21.6, "1000 K": 23.6}, "isochoric_specific_heat_at_298_K_J_per_g_K": 0.657, "mean_on_site_force_constant_N_per_m": {"Li": 65, "Pd": 353, "P": 993, "O": 367}, "rms_displacement_along_one_axis_at_298_K_Å": {"Li": 0.138, "Pd": 0.101, "P": 0.097, "O": 0.113}, "rms_displacement_along_one_axis_at_0_K_Å": {"Li": 0.088, "Pd": 0.038, "P": 0.043, "O": 0.058}, "rms_displacement_by_axis_at_298_K_Å": {"Li": {"a": 0.136, "b": 0.113, "c": 0.16}, "Pd": {"a": 0.106, "b": 0.08, "c": 0.113}, "P": {"a": 0.106, "b": 0.078, "c": 0.103}, "O": {"a": 0.123, "b": 0.093, "c": 0.122}}}, "ground_state": {"method": "r²SCAN", "program": "dft", "energy_above_hull_meV_per_atom": 7, "magnetic_order": "none"}, "notes_on_the_results": {"notes": ["The zone's boundary is listed only where a wave doubles the cell. The softest mode there has 44% of its kinetic energy on Pd, 40% on O and 15% on Li. Li moves furthest.", "The remaining notes are on the crystal's structure and ground state.", "The crystal's relaxation moved far from the starting structure.", "Its volume ends 9% larger and its cell's c ends 23% longer than in the measured structure from which it began, which is beyond the usual error.", "The crystal lies 7 meV per atom above another structure of this formula, one built by analogy with a form of Na₂PdP₂O₇, in space group Imma too but with its atoms arranged differently."]}, "run_times": {"this_property": ["r²SCAN single point (24 atoms, 128 k-points): 21 s on 4 vCPUs (AMD EPYC).", "r²SCAN single point, 98 runs: from 16 s (24 atoms, 128 k-points) to 51 s (48 atoms, 64 k-points) on 16 vCPUs (AMD EPYC), summing to 59 min.", "r²SCAN DFPT permittivity and Born charges with their ground state (24 atoms, 75 k-points, further k-points of its own for the field's response): 53 s on 16 vCPUs (AMD EPYC).", "phonopy, phonon spectrum and thermal properties from given force constants (24 atoms): 10 s on 4 vCPUs (AMD EPYC).", "phonopy, phonon density of states from given force constants (24 atoms): 5 s on 4 vCPUs (AMD EPYC).", "phonopy, phonon dispersion from given force constants (24 atoms): 2 s on 4 vCPUs (AMD EPYC).", "Together these used 16 vCPU-hours."]}}